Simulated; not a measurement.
{"material": "amorphous Ge₀.₇Hf₀.₃O₂ on 4H-SiC", "family": "amorphous insulators on GaN and silicon carbide", "design": {"channel": "4H-SiC", "host": "Ge", "guest": "Hf", "share": 0.3, "nitrogen": 0}, "what": "one cell of amorphous Ge₀.₇Hf₀.₃O₂", "formula": "Hf11Ge26O74", "method": "Quenched from the melt with the learned potential PET-MAD, which also gave the vibrations, and relaxed with its cell in r²SCAN (our DFT code). The gap with vibrations is from one snapshot, so its difference from the gap at rest is noisy. A gap is at Γ. It passes over one filled level for every 20 anions, and up to as many empty ones that are spread over fewer than ten atoms. The optical permittivity is from r²SCAN in VASP.", "check_against_measurements": {"summary": "Barriers for holes were compared with 18 photoemission values from three groups, mostly of simple oxides on GaN. A change of insulator within one group's values was 0.63 eV off, against 1.03 eV for predicting no change, but among the metal oxides alone it was hardly better than predicting no change. Barriers for electrons failed the same check (1.6 eV off, no better than no change), and oxynitrides, the interface's own dipole and the other properties are unchecked.", "properties": {"barrier for holes": {"bar": "missed, with an error in a change of 0.63 eV, where 0.5 was allowed and predicting no change gives 1.03", "least_change_taken_as_resolved": "0.65 eV"}}, "failed": {"barrier for electrons": "an error in a change of 1.63 eV, against a bar of 0.50 and 1.60 for predicting no change"}}, "known_limit": "Against 12 measured cases on GaN and SiC, ten of this method's conduction edges were within about 0.8 eV, as often high as low. MgO's was about 3 eV too low, and that of an oxide of Al and Ti 1.5 eV too high. So a change in the barrier for electrons between insulators was no better than predicting none.", "caveats": ["By our own rule, a cell is partly crystallised if its cations' strongest Bragg peak is over half a perfect crystal's. Glassy ones have 0.15 to 0.4 of it, and some lie between.", "The hybrid's gaps of these glasses can miss those of real films by about 2 eV either way. Silica's is 9.9 eV against a measured 8.9 (Afanas'ev and Stesmans, 2000), and MgO's barriers on GaN are 2.3 eV for holes and 0.1 for electrons, against a measured 1.2 and 2.8 (Supardan and colleagues, 2019)."], "quench_ps": 14.7, "partly_crystallised": false, "density_g_cm3": 4.734, "optical_permittivity_zz": 2.834, "gap_ev": {"r2scan": 3.887, "hse06": 5.053, "dielectric_dependent_pbe0": 6.866, "dielectric_dependent_pbe0_with_vibrations": 6.483}, "cations": {"Ge": {"anions_around": 4.0, "median_bond_angstrom": 1.748}, "Hf": {"anions_around": 5.545, "median_bond_angstrom": 2.039}}, "largest_force_left_ev_angstrom": 0.047, "structure_from_learned_potential": {"lattice_angstrom": [[12.104, 0.0, 0.0], [0.0, 12.104, 0.0], [0.0, 0.0, 12.104]], "sites_fractional": [["O", 0.328, 0.004, 0.2982], ["O", 0.9103, 0.8205, 0.3778], ["O", 0.2478, 0.8537, 0.1138], ["Ge", 0.5983, 0.8558, 0.812], ["O", 0.1043, 0.4569, 0.8617], ["Hf", 0.3866, 0.0642, 0.4377], ["Ge", 0.2345, 0.5431, 0.3731], ["O", 0.9101, 0.2845, 0.8386], ["O", 0.4485, 0.836, 0.2038], ["O", 0.5323, 0.0548, 0.9045], ["O", 0.0381, 0.9713, 0.4917], ["O", 0.9144, 0.0386, 0.2955], ["O", 0.4115, 0.6392, 0.0714], ["O", 0.6188, 0.709, 0.1518], ["O", 0.4566, 0.2254, 0.3578], ["Hf", 0.0547, 0.5755, 0.1806], ["Ge", 0.1303, 0.7775, 0.8347], ["Hf", 0.1493, 0.9796, 0.608], ["O", 0.6713, 0.86, 0.3267], ["Hf", 0.404, 0.6792, 0.9157], ["O", 0.3672, 0.2266, 0.95], ["Ge", 0.1087, 0.8735, 0.0845], ["Ge", 0.4783, 0.6954, 0.185], ["Ge", 0.8671, 0.1466, 0.8205], ["O", 0.6265, 0.7274, 0.7514], ["O", 0.4387, 0.5519, 0.8046], ["O", 0.0493, 0.2329, 0.0554], ["O", 0.8132, 0.8307, 0.1543], ["Ge", 0.4028, 0.5495, 0.6582], ["O", 0.2595, 0.5635, 0.6715], ["O", 0.4574, 0.8222, 0.4398], ["O", 0.8765, 0.508, 0.8408], ["Ge", 0.4572, 0.1246, 0.0041], ["O", 0.807, 0.0947, 0.09], ["O", 0.1571, 0.1145, 0.8931], ["O", 0.0979, 0.5162, 0.4177], ["Hf", 0.8348, 0.5191, 0.642], ["O", 0.6849, 0.5688, 0.5893], ["Ge", 0.0091, 0.4273, 0.488], ["O", 0.5453, 0.0153, 0.458], ["O", 0.8821, 0.261, 0.2321], ["Ge", 0.8369, 0.3834, 0.914], ["O", 0.1408, 0.8692, 0.7266], ["O", 0.6984, 0.1482, 0.2986], ["O", 0.8958, 0.4068, 0.0427], ["Hf", 0.5064, 0.106, 0.7176], ["Ge", 0.7022, 0.7068, 0.629], ["Ge", 0.5988, 0.3428, 0.05], ["Ge", 0.5915, 0.8811, 0.4444], ["O", 0.0301, 0.6045, 0.0232], ["O", 0.4636, 0.6252, 0.3118], ["O", 0.1305, 0.141, 0.6343], ["Hf", 0.4364, 0.3698, 0.8349], ["O", 0.6197, 0.9533, 0.1122], ["Ge", 0.4163, 0.6867, 0.4365], ["Ge", 0.7942, 0.1125, 0.5783], ["O", 0.3336, 0.4443, 0.4091], ["O", 0.5711, 0.1955, 0.0657], ["O", 0.9174, 0.6284, 0.2518], ["O", 0.0498, 0.4155, 0.2015], ["O", 0.708, 0.9011, 0.8936], ["O", 0.2894, 0.9778, 0.5358], ["O", 0.2561, 0.7188, 0.8754], ["O", 0.2082, 0.5841, 0.238], ["Ge", 0.918, 0.9586, 0.4156], ["Ge", 0.9682, 0.3209, 0.1348], ["O", 0.3445, 0.0894, 0.7649], ["O", 0.0227, 0.4514, 0.6359], ["O", 0.5588, 0.9513, 0.7116], ["O", 0.9456, 0.0606, 0.9063], ["O", 0.3715, 0.0414, 0.0794], ["Hf", 0.6044, 0.2744, 0.3221], ["O", 0.6976, 0.3701, 0.946], ["Ge", 0.6699, 0.8419, 0.1838], ["Hf", 0.6899, 0.0346, 0.9846], ["O", 0.5926, 0.3401, 0.4805], ["O", 0.0404, 0.6695, 0.7979], ["O", 0.7415, 0.3823, 0.6861], ["O", 0.0431, 0.785, 0.1792], ["O", 0.4365, 0.1732, 0.5779], ["O", 0.4671, 0.635, 0.5645], ["O", 0.8895, 0.0981, 0.6856], ["Hf", 0.1685, 0.4375, 0.7131], ["O", 0.272, 0.3221, 0.7995], ["O", 0.4868, 0.8113, 0.8961], ["Ge", 0.823, 0.1277, 0.2274], ["O", 0.6172, 0.3715, 0.1896], ["Ge", 0.6896, 0.3015, 0.5826], ["O", 0.8027, 0.2402, 0.5073], ["O", 0.0397, 0.287, 0.4621], ["O", 0.2744, 0.6666, 0.441], ["O", 0.2674, 0.1984, 0.4394], ["O", 0.6729, 0.8176, 0.5435], ["Ge", 0.0516, 0.105, 0.9923], ["Ge", 0.3492, 0.9361, 0.1765], ["Hf", 0.3926, 0.3163, 0.4988], ["Ge", 0.2716, 0.1801, 0.8447], ["O", 0.8027, 0.9966, 0.4968], ["Ge", 0.157, 0.2314, 0.5262], ["O", 0.0756, 0.0132, 0.1004], ["O", 0.5294, 0.2559, 0.7874], ["O", 0.489, 0.4084, 0.9853], ["O", 0.0739, 0.8463, 0.9483], ["O", 0.2304, 0.3433, 0.5844], ["O", 0.4348, 0.4085, 0.647], ["Ge", 0.9086, 0.7707, 0.243], ["O", 0.6613, 0.1589, 0.6318], ["O", 0.7327, 0.1391, 0.8606], ["Ge", 0.0105, 0.5615, 0.8894], ["O", 0.8429, 0.6835, 0.6607], ["O", 0.8742, 0.4721, 0.4869]]}, "structure_after_r2scan": {"lattice_angstrom": [[12.205, 0.159, -0.031], [0.159, 12.255, 0.333], [-0.031, 0.333, 11.821]], "sites_fractional": [["O", 0.3388, 0.0117, 0.2937], ["O", 0.9054, 0.8167, 0.3901], ["O", 0.2428, 0.8596, 0.1292], ["Ge", 0.6017, 0.8471, 0.8144], ["O", 0.0966, 0.4617, 0.8605], ["Hf", 0.389, 0.0743, 0.4342], ["Ge", 0.2359, 0.5517, 0.3626], ["O", 0.9115, 0.2926, 0.8373], ["O", 0.45, 0.8337, 0.2022], ["O", 0.5444, 0.0582, 0.904], ["O", 0.0366, 0.9633, 0.4984], ["O", 0.9177, 0.0321, 0.2964], ["O", 0.4246, 0.6323, 0.0794], ["O", 0.6261, 0.7163, 0.1515], ["O", 0.4679, 0.2256, 0.3603], ["Hf", 0.0457, 0.5685, 0.1887], ["Ge", 0.1316, 0.7767, 0.8444], ["Hf", 0.1535, 0.9811, 0.6082], ["O", 0.6664, 0.8586, 0.3307], ["Hf", 0.4054, 0.6704, 0.919], ["O", 0.3796, 0.2242, 0.954], ["Ge", 0.1048, 0.8751, 0.0941], ["Ge", 0.4888, 0.6968, 0.1866], ["Ge", 0.8699, 0.1622, 0.8041], ["O", 0.6418, 0.7213, 0.7623], ["O", 0.4311, 0.5467, 0.8083], ["O", 0.0442, 0.2328, 0.0567], ["O", 0.8138, 0.8379, 0.1601], ["Ge", 0.3915, 0.5486, 0.6608], ["O", 0.2493, 0.5626, 0.6696], ["O", 0.4541, 0.8249, 0.4424], ["O", 0.8734, 0.5118, 0.8347], ["Ge", 0.4717, 0.1194, 0.0104], ["O", 0.819, 0.0875, 0.0793], ["O", 0.1687, 0.1121, 0.9146], ["O", 0.0959, 0.5264, 0.4026], ["Hf", 0.8362, 0.5125, 0.6348], ["O", 0.6815, 0.5667, 0.5972], ["Ge", 0.0106, 0.4351, 0.4781], ["O", 0.5443, 0.0157, 0.4609], ["O", 0.8743, 0.2502, 0.2296], ["Ge", 0.8374, 0.387, 0.914], ["O", 0.1519, 0.8708, 0.7338], ["O", 0.6968, 0.1304, 0.2877], ["O", 0.894, 0.409, 0.0445], ["Hf", 0.506, 0.1031, 0.7216], ["Ge", 0.7057, 0.7012, 0.6324], ["Ge", 0.605, 0.3353, 0.054], ["Ge", 0.5859, 0.8815, 0.4479], ["O", 0.0168, 0.5994, 0.0271], ["O", 0.4766, 0.6283, 0.3203], ["O", 0.1303, 0.1398, 0.6274], ["Hf", 0.4366, 0.363, 0.837], ["O", 0.6214, 0.9612, 0.1096], ["Ge", 0.4158, 0.6914, 0.4358], ["Ge", 0.7834, 0.1228, 0.5612], ["O", 0.332, 0.4513, 0.4052], ["O", 0.5814, 0.19, 0.0679], ["O", 0.9123, 0.6295, 0.2605], ["O", 0.0393, 0.4086, 0.2121], ["O", 0.7102, 0.8924, 0.8952], ["O", 0.2907, 0.9856, 0.5329], ["O", 0.2548, 0.7108, 0.8883], ["O", 0.205, 0.5838, 0.2215], ["Ge", 0.9171, 0.9524, 0.4226], ["Ge", 0.9651, 0.3174, 0.1398], ["O", 0.348, 0.0918, 0.7758], ["O", 0.0226, 0.4533, 0.6291], ["O", 0.5565, 0.9483, 0.7146], ["O", 0.9587, 0.0728, 0.8844], ["O", 0.3775, 0.0311, 0.0665], ["Hf", 0.6213, 0.2617, 0.3358], ["O", 0.7017, 0.3608, 0.9449], ["Ge", 0.6707, 0.8465, 0.1855], ["Hf", 0.7027, 0.0281, 0.9751], ["O", 0.5701, 0.3507, 0.4881], ["O", 0.0368, 0.681, 0.8022], ["O", 0.7491, 0.3708, 0.6785], ["O", 0.0409, 0.7837, 0.1904], ["O", 0.4315, 0.1731, 0.5799], ["O", 0.4591, 0.6376, 0.571], ["O", 0.8883, 0.1407, 0.659], ["Hf", 0.1655, 0.4345, 0.714], ["O", 0.2688, 0.3205, 0.8078], ["O", 0.4884, 0.7991, 0.8942], ["Ge", 0.823, 0.1174, 0.2201], ["O", 0.6289, 0.3584, 0.1957], ["Ge", 0.6681, 0.3052, 0.5888], ["O", 0.7553, 0.2465, 0.4734], ["O", 0.0414, 0.297, 0.4554], ["O", 0.2748, 0.6729, 0.4255], ["O", 0.2697, 0.2091, 0.431], ["O", 0.6704, 0.8187, 0.5513], ["Ge", 0.0467, 0.109, 0.9924], ["Ge", 0.3503, 0.9357, 0.1776], ["Hf", 0.3934, 0.3203, 0.4966], ["Ge", 0.2763, 0.179, 0.8573], ["O", 0.8023, 0.0002, 0.5004], ["Ge", 0.1596, 0.237, 0.5205], ["O", 0.0608, 0.0106, 0.1036], ["O", 0.5311, 0.2566, 0.7791], ["O", 0.4956, 0.4039, 0.986], ["O", 0.0749, 0.845, 0.9563], ["O", 0.2271, 0.3433, 0.5843], ["O", 0.4237, 0.4095, 0.6501], ["Ge", 0.9076, 0.7704, 0.2527], ["O", 0.6567, 0.1585, 0.6309], ["O", 0.7401, 0.1353, 0.8466], ["Ge", 0.0039, 0.566, 0.8883], ["O", 0.8479, 0.6734, 0.6459], ["O", 0.874, 0.474, 0.4759]]}, "run_times": ["r²SCAN and HSE06 on the channel's crystal in our DFT code (8 atoms): 8 s on 16 vCPUs (Intel Xeon).", "melt, quench and vibrations of the glass with PET-MAD, 6 runs (111 atoms): 2,242 to 2,909 s each on 4 vCPUs (AMD EPYC).", "r²SCAN relaxation of the glass in our DFT code, 6 runs (111 atoms): 162 to 898 s each on 16 vCPUs (AMD EPYC).", "levels of the glass in our DFT code, once with HSE06 and twice with dielectric-dependent PBE0, 6 runs (111 atoms): 508 to 974 s each on 16 vCPUs (AMD EPYC).", "melt and quench of the insulator on the channel with PET-MAD, 10 runs (282 atoms): 1,278 to 1,921 s each on 16 vCPUs (AMD EPYC).", "r²SCAN relaxation of the stack in our DFT code, 10 runs (378 atoms): 232 to 785 s each on 16 vCPUs (Intel Xeon)."]}